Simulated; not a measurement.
{"formula": "MoO(OH)", "space_group": "P2_1/m", "property": "relaxed structure and formation energy", "method": {"name": "r²SCAN+U+rVV10 (U = 2.7 eV on Mo)", "program": "our DFT code", "known_error": "On oxides and halides with a U in our tests, it missed measured formation enthalpies by 0.03 eV per atom and volumes by 2% on average. Its competing phases and elements may have used any of our builds. Put on one zero, their energies agreed within 0.13 meV per atom in nine of ten, but about one magnetic run in fifty ended in another state."}, "notes": ["The hull is built from a list of measured and predicted phases of these elements, in the same method. Most of those were relaxed by a learned potential and then loosely by DFT, which in a few left the potential's cell as it was.", "The energies of the metals with a U, and of O₂, F₂ and Cl₂, each have a shift that is fitted to measured formation enthalpies.", "The formation energy leaves out zero-point energy, which matters with so much hydrogen.", "A label such as O1 counts that element's sites, in the structure's order.", "The formation energy is relative to Mo's fitted energy, O₂'s fitted energy and H₂ molecules.", "In r²SCAN+U, our DFT code puts Mo₂O₃, of which our lists have no measured sample, 0.2 eV per Mo below a mixture of Mo and MoO₂, with the metal at its fitted energy. VASP, whose U acts on other orbitals, puts it 0.1 eV above. So the energy of a reaction in which trivalent Mo changes its valence is unsure by a few tenths of an eV per Mo, which can bear on the energy above the hull.", "Its gap is called direct or indirect in the zone of the magnetic cell, which is twice as large as the crystal's primitive cell and folds its bands.", "r²SCAN+U+rVV10 can choose the wrong magnetic order, or give one to a crystal that really has none."], "caution": "Some of these results are doubtful; see the notes after them.", "values": {"formation_energy_eV_per_atom": -1.633, "energy_above_hull_meV_per_atom": 0, "band_gap_eV": 3.39, "gap_is_direct": false, "least_direct_gap_eV": 3.43, "density_g_per_cm3": 5.14, "volume_Å3_per_atom": 10.41, "magnetic_order": "antiferromagnetic", "kind_of_order_is_decided_in_this_method": true, "net_moment_μB_per_formula_unit": 0.0, "dimensions_of_bonding": 2, "is_polar": false, "nearest_neighbours_Å": {"O–H": 1.04, "Mo–O": 2.11}, "neighbours": {"Mo": "6 O (3 at 2.11 and 3 at 2.17 Å) [MoO₆ octahedron, angles 79 to 103°]", "O1": "1 H at 1.04 Å and 3 Mo at 2.17 Å", "O2": "1 H at 1.45 Å (bonded to another atom) and 3 Mo at 2.11 Å", "H": "1 O at 1.04 Å, facing 1 O at 1.45 Å (O–H···O 180°)"}, "shortest_distances_of_other_pairs_Å": {"Mo–Mo": 3.16}, "lowest_mixture_of_other_formulas": [{"formula": "Mo2O3", "space_group": "R-3c", "share_of_atoms": 0.625, "formation_energy_eV_per_atom": -1.948, "structure_is_from": "OQMD"}, {"formula": "H2O", "space_group": "R-3", "share_of_atoms": 0.375, "formation_energy_eV_per_atom": -1.085, "structure_is_from": "the Materials Project"}], "energy_above_that_mixture_meV_per_atom": -8}, "structure": {"cell": {"a": 4.877, "b": 3.303, "c": 5.554, "beta": 111.36}, "sites": [["Mo", "2e", 0.003, 0.25, 0.2433], ["O", "2e", 0.2274, 0.25, 0.661], ["O", "2e", 0.7752, 0.25, 0.8392], ["H", "2e", 0.4568, 0.25, 0.7361]], "relaxed_in": "r²SCAN+U+rVV10 (U = 2.7 eV on Mo)", "before_relaxation": {"source": "a calculated one from the Alexandria database", "space_group": "P2_1/m", "cell": {"a": 4.935, "b": 3.356, "c": 5.822, "beta": 113.1}, "sites": [["Mo", "2e", 0.0026, 0.25, 0.244], ["O", "2e", 0.2242, 0.25, 0.6571], ["O", "2e", 0.7789, 0.25, 0.8427], ["H", "2e", 0.4576, 0.25, 0.7359]]}}, "notes_on_the_results": {"notes": ["DFT reaches this structure both by itself and after a learned potential has taken the relaxation's first steps. No distortion of lower symmetry was looked for, except any that an order of spins or orbitals brings, so the crystal may be unstable against one.", "Through its 6 O, Mo shares edges with 6 Mo.", "The strongest bonds, judged by their lengths, form layers, and the shortest contact between those is O–H at 1.45 Å. Between atoms other than H it is O–O at 2.49 Å.", "Another structure of this formula, one built by analogy with a form of CrO₂H, in space group R3m, lies 2 meV per atom above the crystal, which counts as a tie, and has nearly the same volume.", "The relaxed crystal is itself among the listed phases, one from Alexandria.", "Occupations of the d shells' natural orbitals, out of 1 for each spin, with U = 2.7 eV on Mo: Mo, majority 0.99, 0.98 × 2, 0.30, 0.29 and minority 0.25 × 2, 0.10, 0.09, 0.08.", "A U works against bonds between atoms of Mo or W, and favours moments in their place. In our tests the U stretched the Mo–Mo pairs of four halides 0.6 to 0.7 Å beyond their measured lengths, which r²SCAN alone missed by 0.2 to 0.3. It stretched two other crystals' by 0.2, and left several as they were. In this crystal, atoms of Mo or W have moments, and their polyhedra share edges or faces. Not all such neighbours really bond. But if these do, their moments, their couplings and the gap may be false, and a form with shorter bonds may be more stable. An oxide may also seem much more stable than it is: of 36 with such moments, the U lowered the energy above the hull in 28, and by over 100 meV per atom in 11.", "The gap in r²SCAN+U+rVV10 may be too narrow, but a U on Mo or W can also open a gap in a crystal that is really a metal."]}, "run_times": {"relaxation_and_ground_state": ["The learned potential PET-MAD, first guess at the structure, which DFT may not use (8 atoms): 12 s on 4 vCPUs (Intel Xeon).", "Our DFT code, r²SCAN+U+rVV10 single point, 36 runs: from 5 s (8 atoms, 72 k-points, spin-polarised, light settings) to 12 s (16 atoms, 36 k-points, spin-polarised, light settings) on 4 vCPUs, summing to 5.3 min.", "Our DFT code, r²SCAN+U+rVV10 single point, 21 runs (spin-polarised, light settings): from 4 s (16 atoms, 120 k-points) to 12 s (32 atoms, 75 k-points) on 16 vCPUs, summing to 2.5 min.", "Our DFT code, r²SCAN+U+rVV10 relaxation, 23 runs (spin-polarised): from 7 s (16 atoms, 64 k-points, 2 steps) to 33 s (16 atoms, 120 k-points, 18 steps) on 16 vCPUs (AMD EPYC), summing to 6.1 min.", "Our DFT code, r²SCAN+U+rVV10 single point with band energies, 3 runs (16 atoms, 252 k-points, spin-polarised): from 12 s (bands at 11 k-points) to 16 s (bands at 128 k-points) on 16 vCPUs, summing to 43 s.", "Together these used 2.9 vCPU-hours."]}}